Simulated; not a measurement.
{"formula": "Ca2MnGe2", "space_group": "C2/m", "property": "magnetic ground state among collinear orders", "method": {"name": "r²SCAN", "program": "dft", "known_error": "On metals of V to Ni other than oxides and halides in our tests, it told rightly whether a magnet has a net moment or is an antiferromagnet in 82 of 96, made strong magnets' net moments 14% too large on average, and gave moments to 13 of 22 that have no magnetic order. Its competing phases and elements may have used any of our builds. Put on one zero, their energies agreed within 0.13 meV per atom in nine of ten, but about one magnetic run in fifty ended in another state."}, "notes": ["The moments are spins alone, and a site's is that within a sphere whose radius is about 0.4 of its atom's shortest bond.", "A label such as Ge2 counts that element's sites, in the structure's order.", "Plain r²SCAN's moments in the antiferromagnetic metals that we tested were about right where the measured ones are large, but 1 to 2 μB too high where those are about 2 μB or less. Plain r²SCAN also gives moments, small or large, to many metals that have no magnetic order."], "caution": "Some of these results are doubtful; see the notes after them.", "values": {"magnetic_order": "antiferromagnetic", "kind_of_order_is_decided_in_this_method": true, "net_moment_μB_per_formula_unit": 0.0, "site_moments_μB": {"Mn": [3.86, -3.86], "Ge2": [0.03, -0.03]}, "list_of_orders": [{"order": "the ground state's order (spins opposed in all of the Mn–Mn pairs at 3.32 Å, all at 5.49 Å and none at 6.88 Å)", "energy_meV_per_magnetic_atom": -30}, {"order": "spins opposed in all of the Mn–Mn pairs at 3.32 Å, none at 5.49 Å and none at 6.88 Å", "energy_meV_per_magnetic_atom": -20}, {"order": "spins opposed in all of the Mn–Mn pairs at 3.32 Å, all at 5.49 Å and all at 6.88 Å", "energy_meV_per_magnetic_atom": -18.6}, {"order": "spins opposed in all of the Mn–Mn pairs at 3.32 Å, none at 5.49 Å and all at 6.88 Å", "energy_meV_per_magnetic_atom": -11.6}, {"order": "parallel spins", "energy_meV_per_magnetic_atom": 0}]}, "structure": {"cell": {"a": 11.105, "b": 4.424, "c": 10.515, "beta": 119.56}, "sites": [["Ca", "4i", 0.0073, 0, 0.1784], ["Ca", "4i", 0.1815, 0, 0.6041], ["Mn", "4i", 0.2794, 0, 0.1264], ["Ge", "4i", 0.3628, 0, 0.9364], ["Ge", "4i", 0.4877, 0, 0.6184]], "relaxed_in": "r²SCAN", "starting_structure": "a calculated one from the Alexandria database"}, "ground_state": {"method": "r²SCAN", "program": "dft", "energy_above_hull_meV_per_atom": 50}, "notes_on_the_results": {"notes": ["By their coarse meshes of k-points, the list's energies can be several meV off.", "Spins are opposed in all of the Mn–Mn pairs at 3.27 Å and in none at 4.42 Å. The spins form (001) layers 2.3 to 6.8 Å apart, two up and two down.", "This is the lowest state found from 12 collinear starts. The list's distances and energies, per Mn, are from rougher runs with fewer k-points, on the structure relaxed from parallel spins. With the two compared states relaxed and with the full k-points, this state lies 65 meV per Mn below parallel spins. The list leaves out further states, from +9.3 up.", "This order ends lower than in the list, after a relaxation that strains the crystal by up to 1.3% and shifts atoms by up to 0.09 Å."]}}